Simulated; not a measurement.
{"formula": "In2Ga7Sn", "space_group": "Cmmm", "property": "Mössbauer parameters", "of": {"nucleus": "119Sn"}, "method": {"name": "r²SCAN", "program": "dft", "known_error": "In our tests its isomer shifts missed 27 measured ones by 0.12 mm/s on average, and its splittings were typically a quarter off, and too large for tin(II)."}, "notes": ["The parameters are for atoms at rest. Velocities are for the γ ray of 23.87 keV. The splitting has the sign of eQVzz, for the excited level's tabulated quadrupole moment Q of −132 mb (Stone, IAEA, INDC(NDS)-0833, 2021).", "The isomer shift is against CaSnO₃ or SnO₂, from the density at the nucleus by a straight line that is fitted to the measured shifts of 27 sites. How well it ranks similar crystals hasn't been tested.", "Spin–orbit coupling is left out, which can move the gradients at and beside In and Sn. In our tests it moved some heavy elements' by next to nothing, and Bi's in Bi₂Se₃ by over half.", "The remaining notes are on the crystal's structure and ground state.", "r²SCAN puts grey tin, the reference for Sn, about 0.1 eV per atom too far below white tin, the metal (against the real difference in Mehl et al., arXiv:2010.07168). So a metal's formation energy can be about 0.1 eV too high for each Sn atom, as our fit to measured intermetallics also finds, with a wide scatter. That changes its energy above the hull only where elemental Sn is a competing phase."], "caution": "The crystal's structure or ground state is in some doubt; see the notes after the results.", "values": {"sites": {"Sn": {"isomer_shift_mm_per_s": 2.55, "quadrupole_splitting_mm_per_s": -0.6, "Vzz_1e21_V_per_m2": 7.03, "asymmetry": 0.39, "Vzz_axis": "along c (towards a neighbouring Sn)"}}}, "structure": {"cell": {"a": 8.089, "b": 16.561, "c": 3.283}, "sites": [["In", "4i", 0, 0.2762, 0], ["Ga", "2a", 0, 0, 0], ["Ga", "4j", 0, 0.134, 0.5], ["Ga", "8p", 0.2344, 0.3998, 0], ["Sn", "2c", 0.5, 0, 0.5]], "relaxed_in": "r²SCAN", "starting_structure": "a calculated one from the Alexandria database"}, "ground_state": {"method": "r²SCAN", "program": "dft", "energy_above_hull_meV_per_atom": 129, "magnetic_order": "none"}, "notes_on_the_results": {"notes": ["By Löwdin's projections, Sn's valence shell holds 1.43 s and 2.28 p electrons, of which the p orbital along the axis of Vzz holds 0.71 electrons, and the two across it 0.79 each on average. These counts move charge from anions to cations, so they compare only between sites with like neighbours, and to about 0.03 electron. In our tests an imbalance of under 0.2 electron followed the gradient poorly. In a few test crystals an s electron was worth about +3.6 mm/s of shift, and a p electron −0.4.", "The remaining notes are on the crystal's structure and ground state.", "The crystal's relaxation moved far from the starting structure."]}, "run_times": {"this_property": ["r²SCAN single point with electric field gradients, 2 runs (10 atoms): 20 s (864 k-points) and 32 s (1,800 k-points) on 16 vCPUs (Intel Xeon).", "r²SCAN single point (10 atoms, 384 k-points): 53 s on 4 vCPUs (Intel Xeon).", "Together these used 17 vCPU-minutes."]}}